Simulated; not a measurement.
{"title": "Ligand exchange on a hydrogen-ended face, on Si₀.₅Ge₀.₅(100)-(2×1), with one H on each dimer atom: GaMe₃ binds at Si–H and loses Me as CH₄", "sort": "ligand exchange on a hydrogen-ended face", "process": "Steps of this sort occur in a precursor's half-cycle of atomic layer deposition. These molecules and this surface are one of many combinations that were calculated for comparison, and need not be a working process.", "equation": "Si–H* + GaMe₃ → Si–GaMe₂* + CH₄", "notation": "A star marks what is bound to the surface. Me is methyl.", "surface": "Si₀.₅Ge₀.₅(100)-(2×1), with one H on each dimer atom", "molecules": ["GaMe₃, trimethylgallium (TMGa)", "CH₄, methane"], "series": [{"series": "on several surfaces: GaMe₃ binds at X–H and loses Me as CH₄", "what_changes": "the surface", "here": "Si₀.₅Ge₀.₅(100)-(2×1), with one H on each dimer atom"}, {"series": "on Si₀.₅Ge₀.₅(100)-(2×1), with one H on each dimer atom: MMe₃ binds at Si–H and loses Me as CH₄", "what_changes": "the central atom M", "here": "Ga"}], "method": {"slab": "The slab was cut from the bulk crystal, with 7 atomic layers and an H-capped back. The lowest 2 layers and their H are held. The cell has r²SCAN+rVV10's own lattice constants. The alloy is one random arrangement, with each layer half Ge and every dimer Si–Ge, whereas Ge gathers at a real face. For this record DFT relaxed all but the 32 held atoms of the slab's 80 (Ge₂₈Si₂₈H₂₄), in a periodic cell of 11.07 by 11.07 Å at 90° (1.22 nm²) that is 27.5 Å high.", "dft": "Plane-wave PAW DFT in our DFT code, with a cutoff of 510 eV (around which the plane waves fade out), a 2×2 mesh of k-points shifted from Γ by 0.5 and 0.5 of a step, Gaussian smearing of 0.01 eV and a dipole correction. Each gas is one molecule in a box, at the same cutoff. Structures were converged on r²SCAN+rVV10's own forces, to 0.03 eV/Å unless a doubt says otherwise, by our optimiser, in which a learned potential only chooses the next point. Each energy is then a single point with a search for lower electronic states, magnetic ones included. The values in HSE06-D3(BJ), rev-vdW-DF2, RPBE and ωB97M-V are such single points on r²SCAN+rVV10's structures, and not those methods' own minima or saddles. RPBE has no dispersion term, so can put a state that dispersion binds, as it does a large adsorbed molecule, far too high.", "search": "Paths were searched with the potential PET-MAD (PET-MAD-S 1.6, learned from r²SCAN without spin), with D3(BJ) added. From 6 choices of reacting atoms it relaxed 224 poses with the bonds half made, tried to climb from 32 of them to saddles, and drove the bonds from 20 other starts, and found 20 paths, repeats included. The choices were of these sorts: at a SiH bonded to three Ge, with that group's own hydrogen; at a SiH bonded to two Ge and one Si, with that group's own hydrogen; at a SiH bonded to one Ge and two Si, with that group's own hydrogen. A second learned potential made 169 further searches for saddles and relaxed 200 poses of the adsorbed gas. The path that is given began as the second potential's proposal. 9 of the lowest paths were then tried in DFT. The record gives one that runs downhill from the gas if there is one, and otherwise the lowest, preferring those without side reactions. Each saddle has a negative curvature in DFT, and was followed down on both sides. A lower path, or another reaction altogether, may exist. Any barrier between the gas and the path's start wasn't searched for in DFT.", "clusters": "A value “on a cluster” is the slab's in ωB97M-V, plus the named method's less ωB97M-V's on C3H19GaGe2Si2, which is cut from each structure around the reacting atoms, with H on its 8 cut bonds. A gas is its own cluster. Those runs are our DFT code's, all-electron and scalar-relativistic, with the functionals in x2c-TZVPPall with added diffuse functions, and with no counterpoise correction. CCSD(T) is on restricted Hartree–Fock orbitals, with a frozen core and frozen natural orbitals, in x2c-TZVPPall, and MP2 adds the step to x2c-QZVPPall with diffuse functions, without extrapolating. Whatever the cluster leaves out, such as most of a molecule's binding by dispersion, stays the hybrid's. As a test of the cut, the change from r²SCAN+rVV10 to ωB97M-V in the barrier differs by 0.02 eV between cluster and slab, or 2% of that value.", "zero_point_terms": "They are harmonic, from the vibrations of 19 atoms at and around the reacting bonds, with all the others held. Each is for r²SCAN+rVV10's own states, and needn't suit a method whose value is between others.", "warnings": "The optimiser's points go through the program's interface for dynamics, which can warn of a trajectory's energy whenever the search jumps to an unrelated structure. A real change of electronic state at a given structure shows against its single point, and is then listed as a doubt."}, "known_errors": ["This sort of step hasn't been checked against measurements. Where 17 of our saddles' energies from the gas were set against experiments, mostly for small molecules on silicon and metals, r²SCAN+rVV10 was off by 0.38 eV on average (70% of their mean size), and too low in 16. On the same structures the error was 0.30 eV (55%) in rev-vdW-DF2, 0.28 eV (51%) in RPBE.", "In 97 random steps of this kind, searched with one potential, a second search with twice the tries found a path more than 0.1 eV lower, or one with no barrier, in 16, where barriers averaged 0.9 eV. Three slower ones hadn't ended, and neither search can find a mechanism that wasn't among its routes.", "On our structures, mostly of non-metals, VASP's single points repeated 133 of r²SCAN+rVV10's barriers to 0.008 eV on average (1% of their mean size), and 159 reaction energies to 0.012 eV (1%). A finer k-mesh moved such values by under 0.01 eV on average (under 1%), and by 0.17 eV at most.", "Energies are electronic ones, extrapolated to no smearing, with no zero-point, thermal or entropy terms and no spin–orbit coupling. They hold for this slab and coverage, and the slab's size wasn't varied for this case."], "reacting_bonds": {"site_and_mechanism": "at a SiH bonded to two Ge and one Si, with that group's own hydrogen", "bonds_to_form": ["H73–C86", "Ga81–Si49"], "bonds_to_break": ["Si49–H73", "Ga81–C86"]}, "outcome": "One saddle was found on the path.", "values": [{"quantity": "barrier", "definition": "The energy of the saddle less that of the path's start.", "eV": {"r²SCAN+rVV10": 1.05, "CCSD(T) on a cluster": 1.33, "HSE06-D3(BJ)": 1.1, "rev-vdW-DF2": 1.02, "RPBE": 1.14, "ωB97M-V": 1.4}, "agreement": "The slab's 4 methods with dispersion span 0.38 eV, or 36% of r²SCAN+rVV10's value.", "zero_point_term_to_add_eV": {"r²SCAN+rVV10": -0.02}}, {"quantity": "saddle's energy from the gas", "definition": "The energy of the saddle less that of the reactants apart. It's negative where the saddle lies below the gas's level.", "eV": {"r²SCAN+rVV10": 0.57, "CCSD(T) on a cluster": 0.78, "HSE06-D3(BJ)": 0.5, "rev-vdW-DF2": 0.59, "RPBE": 1.5, "ωB97M-V": 0.87}, "agreement": "The slab's 4 methods with dispersion agree on the sign, and span 0.37 eV, or 65% of r²SCAN+rVV10's value. RPBE, without dispersion, has the same sign as r²SCAN+rVV10.", "zero_point_term_to_add_eV": {"r²SCAN+rVV10": 0.02}}, {"quantity": "reverse barrier", "definition": "The energy of the saddle less that of the path's end.", "eV": {"r²SCAN+rVV10": 1.7, "CCSD(T) on a cluster": 1.91, "HSE06-D3(BJ)": 1.77, "rev-vdW-DF2": 1.68, "RPBE": 1.99, "ωB97M-V": 1.96}, "agreement": "The slab's 4 methods with dispersion span 0.28 eV, or 16% of r²SCAN+rVV10's value.", "zero_point_term_to_add_eV": {"r²SCAN+rVV10": -0.1}}, {"quantity": "largest rise", "definition": "Each method's own largest rise from one state to a later one, between the reactants and the products, among the states that it calculated. In r²SCAN+rVV10 it's from the path's start to the saddle.", "eV": {"r²SCAN+rVV10": 1.05, "CCSD(T) on a cluster": 1.33, "HSE06-D3(BJ)": 1.1, "rev-vdW-DF2": 1.02, "RPBE": 1.5, "ωB97M-V": 1.4}, "agreement": "The slab's 4 methods with dispersion span 0.38 eV, or 36% of r²SCAN+rVV10's value.", "zero_point_term_to_add_eV": {"r²SCAN+rVV10": -0.02}}, {"quantity": "adsorption energy", "definition": "The energy of the path's start less that of the reactants apart. It's negative where the gas binds, before it reacts. Only places near the reacting sites were searched.", "eV": {"r²SCAN+rVV10": -0.49, "CCSD(T) on a cluster": -0.55, "HSE06-D3(BJ)": -0.6, "rev-vdW-DF2": -0.43, "RPBE": 0.36, "ωB97M-V": -0.53}, "agreement": "The slab's 4 methods with dispersion agree on the sign, and span 0.17 eV, or 35% of r²SCAN+rVV10's value. RPBE, without dispersion, has the opposite sign to r²SCAN+rVV10.", "zero_point_term_to_add_eV": {"r²SCAN+rVV10": 0.04}}, {"quantity": "reaction energy", "definition": "The energy of the products apart less that of the reactants apart. It's negative where the step releases energy. The surface after was relaxed from this path's end, and may not be in its lowest form.", "eV": {"r²SCAN+rVV10": -0.95, "CCSD(T) on a cluster": -0.93, "HSE06-D3(BJ)": -1.09, "rev-vdW-DF2": -0.95, "RPBE": -0.63, "ωB97M-V": -0.88}, "agreement": "The slab's 4 methods with dispersion agree on the sign, and span 0.21 eV, or 22% of r²SCAN+rVV10's value. RPBE, without dispersion, has the same sign as r²SCAN+rVV10.", "zero_point_term_to_add_eV": {"r²SCAN+rVV10": 0.09}}, {"quantity": "reaction energy before anything leaves", "definition": "The energy of the path's end less that of the reactants apart.", "eV": {"r²SCAN+rVV10": -1.13, "CCSD(T) on a cluster": -1.13, "HSE06-D3(BJ)": -1.28, "rev-vdW-DF2": -1.09, "RPBE": -0.49, "ωB97M-V": -1.09}, "agreement": "The slab's 4 methods with dispersion agree on the sign, and span 0.19 eV, or 17% of r²SCAN+rVV10's value. RPBE, without dispersion, has the same sign as r²SCAN+rVV10.", "zero_point_term_to_add_eV": {"r²SCAN+rVV10": 0.13}}, {"quantity": "desorption energy of what leaves", "definition": "The energy of the products apart less that of the path's end. It includes the surface's relaxation afterwards, and no barrier to it was searched for.", "eV": {"r²SCAN+rVV10": 0.18, "CCSD(T) on a cluster": 0.2, "HSE06-D3(BJ)": 0.18, "rev-vdW-DF2": 0.14, "RPBE": -0.14, "ωB97M-V": 0.21}, "agreement": "The slab's 4 methods with dispersion agree on the sign, and span 0.07 eV, or 39% of r²SCAN+rVV10's value. RPBE, without dispersion, has the opposite sign to r²SCAN+rVV10.", "zero_point_term_to_add_eV": {"r²SCAN+rVV10": -0.04}}], "rate_constants": {"about": "log₁₀ of rates in s⁻¹ over one saddle at one site, by harmonic transition-state theory. Each takes its method's energies, and r²SCAN+rVV10's quantum vibrations of the atoms that the zero-point terms cover, with those under 50 cm⁻¹ raised to that. The spread is that of the methods with dispersion. It isn't the whole error, since tunnelling, other paths, anharmonic motion and the other atoms' entropy are left out. None is given where a barrier is too low for the theory, or from a molecule that the method binds by under 3kT. They haven't been checked against measurements, and aren't rates of growth or etching.", "tables": [{"of": "From the gas over the saddle. It's for a free site and an ideal gas at 1 Torr, and holds while adsorbed molecules mostly desorb again. None is given where they would mostly fill the site.", "rates": [{"celsius": 100, "log10_per_second": {"r²SCAN+rVV10": -8.3, "CCSD(T) on a cluster": -11.2, "HSE06-D3(BJ)": -7.4, "rev-vdW-DF2": -8.6, "RPBE": -20.9, "ωB97M-V": -12.4}, "spread_in_decades": 5.0}, {"celsius": 200, "log10_per_second": {"r²SCAN+rVV10": -6.5, "CCSD(T) on a cluster": -8.8, "HSE06-D3(BJ)": -5.8, "rev-vdW-DF2": -6.8, "RPBE": -16.5, "ωB97M-V": -9.8}, "spread_in_decades": 4.0}, {"celsius": 300, "log10_per_second": {"r²SCAN+rVV10": -5.4, "CCSD(T) on a cluster": -7.3, "HSE06-D3(BJ)": -4.8, "rev-vdW-DF2": -5.6, "RPBE": -13.6, "ωB97M-V": -8.0}, "spread_in_decades": 3.2}, {"celsius": 400, "log10_per_second": {"r²SCAN+rVV10": -4.5, "CCSD(T) on a cluster": -6.1, "HSE06-D3(BJ)": -4.0, "rev-vdW-DF2": -4.7, "RPBE": -11.5, "ωB97M-V": -6.8}, "spread_in_decades": 2.8}]}, {"of": "From the path's start over the saddle. The molecule can desorb instead, so this doesn't rank gases by how readily they react.", "rates": [{"celsius": 100, "log10_per_second": {"r²SCAN+rVV10": -1.7, "CCSD(T) on a cluster": -5.5, "HSE06-D3(BJ)": -2.4, "rev-vdW-DF2": -1.3, "RPBE": null, "ωB97M-V": -6.4}, "spread_in_decades": 5.1}, {"celsius": 200, "log10_per_second": {"r²SCAN+rVV10": 1.2, "CCSD(T) on a cluster": -1.7, "HSE06-D3(BJ)": 0.7, "rev-vdW-DF2": 1.6, "RPBE": null, "ωB97M-V": -2.5}, "spread_in_decades": 4.1}, {"celsius": 300, "log10_per_second": {"r²SCAN+rVV10": 3.2, "CCSD(T) on a cluster": 0.7, "HSE06-D3(BJ)": 2.8, "rev-vdW-DF2": 3.4, "RPBE": null, "ωB97M-V": 0.1}, "spread_in_decades": 3.3}, {"celsius": 400, "log10_per_second": {"r²SCAN+rVV10": 4.5, "CCSD(T) on a cluster": 2.4, "HSE06-D3(BJ)": 4.2, "rev-vdW-DF2": 4.8, "RPBE": null, "ωB97M-V": 1.9}, "spread_in_decades": 2.9}]}, {"of": "Backwards from the path's end over the saddle. The molecule can desorb instead, so this doesn't rank gases by how readily they react.", "rates": [{"celsius": 100, "log10_per_second": {"r²SCAN+rVV10": -10.5, "CCSD(T) on a cluster": -13.4, "HSE06-D3(BJ)": -11.6, "rev-vdW-DF2": -10.4, "RPBE": null, "ωB97M-V": -14.0}, "spread_in_decades": 3.6}, {"celsius": 200, "log10_per_second": {"r²SCAN+rVV10": -6.1, "CCSD(T) on a cluster": -8.4, "HSE06-D3(BJ)": -6.9, "rev-vdW-DF2": null, "RPBE": null, "ωB97M-V": -8.8}}, {"celsius": 300, "log10_per_second": {"r²SCAN+rVV10": -3.2, "CCSD(T) on a cluster": -5.1, "HSE06-D3(BJ)": null, "rev-vdW-DF2": null, "RPBE": null, "ωB97M-V": -5.4}}]}]}, "notes": ["A separate search over sites and conformers found no product of this equation alone that lies more than 0.05 eV below this path's."], "states": {"about": "All of these are r²SCAN+rVV10's, unless a key names another method. An atom's number is its place in the cell, and a bonded neighbour is any atom within about 1.3 times the sum of the covalent radii, which at a saddle can be a mere contact. Energies count from the surface before the step, with any arriving gas far away. An imaginary wavenumber is from DFT's curvature along a direction that the optimiser's model gave, so its size is a lower limit. Stiff vibrations are the harmonic ones above 1300 cm⁻¹, of the atoms around the reacting bonds alone. Bader's charges are left out where their basins were doubtful, and on a slab with covalent bonds between like atoms, where their signs can mislead. Löwdin's are on another scale, and are too positive by the electrons that their orbitals miss, as their mean shows. A slab's gap and edges are those of the whole thin slab at its k-points, surface states and underside included, so they aren't the material's own. Those points omit Γ, so they can overstate even the slab's gap, and serve only to compare states. Where a molecule has no bound empty level, its LUMO is a state of its box. The dipole is the whole cell's, and is positive where its positive end is on top.", "in_order": [{"state": "the surface before the step", "is": "a minimum", "lengths_Å": {"Si49–H73": 1.49}, "stiff_vibrations_per_cm": [2054, 2159], "bonded_neighbours_Å": {"Si49": "H73 1.49, Si42 2.36, Ge41 2.40, Ge52 2.45", "H73": "Si49 1.49"}, "loewdin_charges_e": {"Si49": 0.2, "H73": -0.04, "mean of all atoms": 0.03}, "gap_eV": {"r²SCAN+rVV10": 1.68, "HSE06-D3(BJ)": 2.07}, "band_edges_from_the_vacuum_eV": {"r²SCAN+rVV10": {"highest_filled": -5.06, "lowest_empty": -3.38}, "HSE06-D3(BJ)": {"highest_filled": -5.27, "lowest_empty": -3.2}}, "dipole_e_Å": 0.01}, {"state": "the arriving gas", "is": "a molecule of GaC₃H₉", "lengths_Å": {"Ga81–C86": 1.96}, "bonded_neighbours_Å": {"Ga81": "C82 1.96, C86 1.96, C90 1.96", "C86": "H89 1.09, H88 1.09, H87 1.09, Ga81 1.96"}, "loewdin_charges_e": {"Ga81": 0.96, "C86": -0.8, "mean of all atoms": 0.03}, "homo_lumo_gap_eV": {"r²SCAN+rVV10": 5.43, "HSE06-D3(BJ)": 6.16}}, {"state": "the path's start", "is": "a minimum", "energy_eV": -0.49, "lengths_Å": {"H73–C86": 2.84, "Ga81–Si49": 3.49, "Si49–H73": 1.51, "Ga81–C86": 1.97}, "bonded_neighbours_Å": {"Si49": "H73 1.51, Si42 2.36, Ge41 2.39, Ge52 2.44", "H73": "Si49 1.51", "Ga81": "C86 1.97, C82 1.97, C90 1.97", "C86": "H89 1.09, H87 1.09, H88 1.09, Ga81 1.97"}, "loewdin_charges_e": {"Si49": 0.24, "H73": -0.09, "Ga81": 0.84, "C86": -0.79, "mean of all atoms": 0.03}, "gap_eV": {"r²SCAN+rVV10": 1.66, "HSE06-D3(BJ)": 2.06}, "dipole_e_Å": -0.08}, {"state": "the saddle", "is": "a saddle", "energy_eV": 0.57, "lengths_Å": {"H73–C86": 1.57, "Ga81–Si49": 2.69, "Si49–H73": 1.85, "Ga81–C86": 2.17}, "angles_deg": {"Si49–H73–C86": 179, "Ga81–C86–H73": 51, "H73–Si49–Ga81": 39, "C86–Ga81–Si49": 89}, "imaginary_wavenumber_per_cm": 1114, "bonded_neighbours_Å": {"Si49": "H73 1.85, Si42 2.36, Ge41 2.40, Ge52 2.47, Ga81 2.69", "H73": "Ga81 1.70, Si49 1.85", "Ga81": "H73 1.70, C90 1.95, C82 1.95, C86 2.17, Si49 2.69", "C86": "H87 1.09, H89 1.09, H88 1.10, Ga81 2.17"}, "loewdin_charges_e": {"Si49": 0.02, "H73": 0.14, "Ga81": 0.71, "C86": -0.71, "mean of all atoms": 0.03}, "gap_eV": {"r²SCAN+rVV10": 1.67, "HSE06-D3(BJ)": 2.07}, "dipole_e_Å": 0.22}, {"state": "the path's end", "is": "a minimum", "energy_eV": -1.13, "lengths_Å": {"H73–C86": 1.09, "Ga81–Si49": 2.4, "Si49–H73": 3.32, "Ga81–C86": 3.2}, "bonded_neighbours_Å": {"Si49": "Si42 2.36, Ga81 2.40, Ge41 2.41, Ge52 2.46", "H73": "C86 1.09", "Ga81": "C90 1.96, C82 1.96, Si49 2.40", "C86": "H87 1.09, H89 1.09, H88 1.09, H73 1.09"}, "loewdin_charges_e": {"Si49": -0.02, "H73": 0.18, "Ga81": 0.67, "C86": -0.63, "mean of all atoms": 0.03}, "gap_eV": {"r²SCAN+rVV10": 1.68, "HSE06-D3(BJ)": 2.08}, "dipole_e_Å": 0.23}, {"state": "the surface after the step", "is": "a minimum", "lengths_Å": {"Ga81–Si49": 2.4}, "bonded_neighbours_Å": {"Si49": "Si42 2.36, Ga81 2.40, Ge41 2.41, Ge52 2.46", "Ga81": "C90 1.96, C82 1.96, Si49 2.40"}, "loewdin_charges_e": {"Si49": -0.02, "Ga81": 0.69, "mean of all atoms": 0.03}, "gap_eV": {"r²SCAN+rVV10": 1.68, "HSE06-D3(BJ)": 2.07}, "band_edges_from_the_vacuum_eV": {"r²SCAN+rVV10": {"highest_filled": -4.83, "lowest_empty": -3.15}, "HSE06-D3(BJ)": {"highest_filled": -5.04, "lowest_empty": -2.97}}, "dipole_e_Å": 0.17}, {"state": "the leaving gas", "is": "a molecule of CH₄", "lengths_Å": {"H73–C86": 1.09}, "bonded_neighbours_Å": {"H73": "C86 1.09", "C86": "H88 1.09, H87 1.09, H89 1.09, H73 1.09"}, "loewdin_charges_e": {"H73": 0.21, "C86": -0.65, "mean of all atoms": 0.04}, "homo_lumo_gap_eV": {"r²SCAN+rVV10": 9.74, "HSE06-D3(BJ)": 10.18}}]}, "structures": {"about": "Positions in Å of the reacting groups and the atoms that hold them, with the vacuum along +z. The slab is periodic in its plane, so two bonded atoms may be printed a cell apart. The minima and saddles are r²SCAN+rVV10's.", "the path's start": "Ge41 4.21 4.07 13.95; Si42 7.00 6.85 13.85; Si49 6.09 5.04 15.07; Ge52 7.80 3.30 15.14; H73 5.82 5.41 16.50; Ga81 4.74 6.31 18.02; C82 5.35 8.13 17.57; H83 5.34 8.30 16.49; H84 6.36 8.32 17.93; H85 4.68 8.88 18.01; C86 5.73 5.25 19.34; H87 5.55 4.18 19.22; H88 5.41 5.53 20.35; H89 6.81 5.43 19.28; C90 2.96 5.71 17.43; H91 2.84 5.81 16.35; H92 2.77 4.67 17.69; H93 2.18 6.32 17.89", "the saddle": "Ge41 4.24 4.08 13.95; Si42 6.99 6.83 13.86; Si49 6.03 5.11 15.17; Ge52 7.76 3.34 15.16; H73 6.11 5.11 17.02; Ga81 4.90 6.26 17.32; C82 5.54 8.10 17.40; H83 5.59 8.56 16.41; H84 6.53 8.15 17.85; H85 4.85 8.69 18.00; C86 6.19 5.06 18.60; H87 6.04 3.98 18.62; H88 5.76 5.49 19.51; H89 7.26 5.29 18.59; C90 3.10 5.52 17.43; H91 2.57 5.61 16.48; H92 3.12 4.47 17.70; H93 2.53 6.07 18.18", "the path's end": "Ge41 4.24 4.09 13.94; Si42 6.98 6.82 13.84; Si49 6.05 5.11 15.17; Ge52 7.76 3.33 15.16; H73 8.05 5.68 17.75; Ga81 5.38 5.85 17.35; C82 5.40 7.78 17.71; H83 5.35 8.37 16.80; H84 6.33 8.03 18.22; H85 4.57 8.07 18.36; C86 8.20 5.43 18.80; H87 8.12 4.36 18.93; H88 7.46 5.94 19.42; H89 9.20 5.77 19.09; C90 4.69 4.54 18.63; H91 3.63 4.38 18.41; H92 5.19 3.58 18.54; H93 4.77 4.90 19.65"}, "run_times": ["search for the step's paths with the learned potential PET-MAD and D3(BJ) (93 atoms): 2,211 s on 16 vCPUs (AMD EPYC).", "first guesses at the step's saddles with the learned potential PET-MAD and D3(BJ) (93 atoms): 452 s on 16 vCPUs (AMD EPYC).", "searches for saddles and their ends with a learned potential, and not DFT, 3 runs (93 atoms): 23 to 51 s each on one shared H100.", "turning groups about their bonds, with no energies: 3 s on 4 vCPUs (AMD EPYC).", "relaxations with a learned potential, and not DFT, 2 runs (88 to 93 atoms): 18 s each on one shared H100.", "checks of the proposed structures with the learned potential PET-MAD and D3(BJ), 2 runs (93 atoms): 41 to 79 s each on 8 vCPUs (AMD EPYC, Intel Xeon).", "r²SCAN+rVV10 relaxation in our DFT code, with the learned potential PET-MAD choosing the steps, 10 runs (80 to 93 atoms): 61 to 371 s each on 16 vCPUs (AMD EPYC, Intel Xeon).", "r²SCAN+rVV10 single point in our DFT code, with a search for lower electronic states, 13 runs (80 to 93 atoms): 95 to 310 s each on 16 vCPUs (AMD EPYC, Intel Xeon).", "r²SCAN+rVV10 relaxation of a molecule in our DFT code, with the learned potential PET-MAD choosing the steps, 3 runs (5 to 13 atoms): 26 to 34 s each on 8 vCPUs (AMD EPYC, Intel Xeon).", "r²SCAN+rVV10 single point of a molecule in our DFT code, with a search for lower electronic states, 3 runs (5 to 13 atoms): 27 to 40 s each on 8 vCPUs (AMD EPYC).", "r²SCAN+rVV10 search for saddles and their ends in our DFT code, with the learned potential PET-MAD choosing the steps (93 atoms): 1,279 s on 16 vCPUs (AMD EPYC).", "search for the lowest product with the learned potential PET-MAD and D3(BJ) (93 atoms): 308 s on 16 vCPUs (AMD EPYC).", "rev-vdW-DF2 single point of a molecule in our DFT code, with a search for lower electronic states, 2 runs (5 to 13 atoms): 21 to 32 s each on 8 vCPUs (AMD EPYC, Intel Xeon).", "RPBE single point of a molecule in our DFT code, with a search for lower electronic states, 2 runs (5 to 13 atoms): 15 to 19 s each on 8 vCPUs (AMD EPYC).", "HSE06-D3(BJ) single point of a molecule in our DFT code, with a search for lower electronic states, 2 runs (5 to 13 atoms): 29 to 33 s each on 8 vCPUs (AMD EPYC, Intel Xeon).", "ωB97M-V single point of a molecule in our DFT code, with a search for lower electronic states, 2 runs (5 to 13 atoms): 53 to 85 s each on 8 vCPUs (AMD EPYC).", "rev-vdW-DF2 single point in our DFT code, with a search for lower electronic states (80 atoms): 52 s on 16 vCPUs (AMD EPYC).", "RPBE single point in our DFT code, with a search for lower electronic states (80 atoms): 60 s on 16 vCPUs (AMD EPYC).", "HSE06-D3(BJ) single point in our DFT code, with a search for lower electronic states (80 atoms): 22 s on one H200.", "ωB97M-V single point in our DFT code, with a search for lower electronic states (80 atoms): 41 s on one H200.", "rev-vdW-DF2 single points on 4 structures in our DFT code, with a search for lower electronic states (93 atoms): 663 s on 16 vCPUs (Intel Xeon).", "RPBE single points on 4 structures in our DFT code, with a search for lower electronic states (93 atoms): 224 s on 16 vCPUs (AMD EPYC).", "HSE06-D3(BJ) single points on 4 structures in our DFT code, with a search for lower electronic states (93 atoms): 6,646 s on 16 vCPUs (Intel Xeon).", "ωB97M-V single points on 4 structures in our DFT code, with a search for lower electronic states (93 atoms): 7,504 s on 16 vCPUs (AMD EPYC).", "r²SCAN+rVV10 force constants by finite differences in our DFT code, 5 runs (80 to 93 atoms): 357 to 3,356 s each on 16 vCPUs (AMD EPYC, Intel Xeon).", "r²SCAN+rVV10 force constants by finite differences in our DFT code, 2 runs (5 to 13 atoms): 70 to 409 s each on 8 vCPUs (AMD EPYC, Intel Xeon).", "single points of a molecule or a capped cluster in HSE06-D3(BJ), ωB97M-V, r²SCAN+rVV10, in a triple-zeta basis, in our DFT code, 7 runs (5 to 27 atoms): 9 to 105 s each on 8 vCPUs (AMD EPYC, Intel Xeon).", "CCSD(T) of a molecule or a capped cluster in a triple-zeta basis, with MP2 in a quadruple-zeta one, in our DFT code, 2 runs (14 to 22 atoms): 38 to 184 s each on 16 vCPUs (AMD EPYC 9755, Intel Xeon).", "CCSD(T) of a molecule or a capped cluster in a triple-zeta basis, with MP2 in a quadruple-zeta one, in our DFT code, 2 runs (5 to 13 atoms): 11 to 62 s each on 8 vCPUs (AMD EPYC, Intel Xeon).", "CCSD(T) of a molecule or a capped cluster in a triple-zeta basis, with MP2 in a quadruple-zeta one, in our DFT code, 3 runs (27 atoms): 166 to 189 s each on 32 vCPUs (AMD EPYC, AMD EPYC 9755)."]}